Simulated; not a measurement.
{"formula": "NbRuPd2", "space_group": "P4/mmm", "property": "optical response and colour of a metal", "method": {"name": "r²SCAN", "program": "dft", "known_error": "In our tests on 21 metals, its reflectance near 633 nm missed the measured one by 4 percentage points in the median, but by 19 to 28 in copper, TiN and AuAl₂, and in an earlier test by 38 in VN."}, "notes": ["The spectrum is that of independent particles, without local fields or spin–orbit coupling. The free electrons' damping isn't calculated, but taken as 0.1 eV. The transitions between bands are smeared by 0.1 eV, and their lifetimes, which would smooth peaks and dips, are left out.", "A reflectance is a flat surface's at normal incidence, and the colour is that of its mirror reflection in daylight. They and ε are means over polarisations. The film is free-standing and has that mean ε, and the sunlight is AM1.5G. The sphere is far smaller than the wavelength, and a value for a range is a mean over photon energy. The dip is the lowest clear local minimum from 390 to 750 nm, and its place is only rough.", "The lowest plasmon is taken as the first energy at which ε₁ rises through zero with an ε₂ under 2, or under 5 if that zero is sharp. The strongest peak of energy loss can lie far higher. Over 8 eV ε₁ often grazes zero, so the plasmon can be many eV wide, and another zero could have counted. Its energy hasn't been tested against measurement."], "values": {"unscreened_plasma_energy_of_free_electrons_eV": 4.69, "least_unscreened_plasma_energy_over_polarisations_eV": 4.08, "polarisation_of_plasmon_and_onset": "along c", "lowest_plasmon_eV": 9.12, "interband_onset_eV": null, "reflectance_percent": {"450 nm": 64, "550 nm": 65, "633 nm": 66, "650 nm": 66}, "permittivity_at_633_nm": {"ε1": -3.5, "ε2": 44}, "dip_in_reflectance": {"wavelength_nm": 430, "reflectance_percent": 63}, "interband_ε2": {"0.5 eV": 33, "0.75 eV": 42, "1 eV": 42, "1.25 eV": 51, "1.5 eV": 65, "2 eV": 44, "3 eV": 27, "5 eV": 8.0}, "plasmonic_quality_−ε1/ε2_at_633_nm": 0.08, "colour_CIELAB": {"L*": 85, "a*": 1, "b*": 1, "C*": 1}, "sunlight_absorbed_by_an_opaque_piece_percent": 34, "daylight_through_a_10_nm_film_percent": 10, "width_of_hyperbolic_range_eV": 0.0, "absorption_of_a_small_sphere_in_water_um2_per_um3": {"400 to 700 nm": 8.1, "700 to 1350 nm": 2.4}, "mean_interband_ε2_from_800_to_2500_nm": 48}, "structure": {"cell": {"a": 3.832, "c": 4.069}, "sites": [["Nb", "1a", 0, 0, 0], ["Ru", "1c", 0.5, 0.5, 0], ["Pd", "2e", 0, 0.5, 0.5]], "relaxed_in": "r²SCAN", "starting_structure": "a calculated one from the Alexandria database"}, "ground_state": {"method": "r²SCAN", "program": "dft", "energy_above_hull_meV_per_atom": 63, "magnetic_order": "none"}, "notes_on_the_results": {"notes": ["The free electrons' plasma energy is 4.69 eV (4.1 across c and 5.7 along c). The plasmon is given for light polarised along c, where the crystal conducts best. That polarisation's ε₁ first rises through zero at 0.89 eV, but with an ε₂ of 41 that is too damped to count as a plasmon. The lowest zero that is sharp, or has little loss, is the plasmon at 9.12 eV.", "Up to 8 eV, the mean ε₂ of the transitions between bands has a local peak of 68 at 1.4 eV. For light polarised along c, the ε₂ of the transitions between bands is already over 1 at 0.3 eV, the lowest energy that is looked at, so no onset is given. A clear window, in which it stays under 1 just above the plasmon, is looked for only where the plasmon lies under 5 eV.", "At 633 nm, by axis, ε is −5.4 + 52i across c and 0.40 + 29i along c. Depending on the polarisation, it reflects 69% across c and 59% along c, a contrast of 10 points.", "The absorption of a small sphere of it in water has no strong, clear peak between 0.5 and 5 eV, but rises to 56 μm² per μm³ by 5 eV. The sphere's plasmon needs ε₁ near −3.5 and a small ε₂.", "From 0.49 eV to 0.89 eV, ε₁ is negative for one polarisation and positive for another, and that is the widest of several such stretches. But to count as hyperbolic it has to be larger in size than ε₂ in both, and no such range is 0.05 eV wide. Within that stretch it comes nearest at 0.68 eV, where ε is 35 + 46i across c and −33 + 42i along c."]}, "run_times": {"this_property": ["r²SCAN single point with independent-particle optics (4 atoms, 972 k-points, 486-point k-mesh for the optics, 72 bands, k·p interpolation between the k-points): 35 s on 4 vCPUs (AMD EPYC)."]}}